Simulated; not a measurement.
{"formula": "NaBe2AsH2", "space_group": "P2_1/m", "property": "effective masses", "method": {"name": "r²SCAN without spin–orbit coupling or phonons, as the bare bands' conductivity masses, averaged over each edge's carriers at 300 K", "program": "The DFT code and BoltzTraP2 26.3.1", "known_error": "In our tests against HSE06 with spin–orbit coupling, r²SCAN's mean masses were 8% off for the electrons of 12 semiconductors and 13% off for the holes of nine, which were mostly too light."}, "notes": ["A carrier's mass is the harmonic mean over directions.", "The distance to the next band is the least at one k-point, among the states within 0.1 eV of the edge.", "Coordinates of k are in the reciprocal axes of the conventional cell.", "The remaining notes are on the crystal's structure and ground state.", "The gap in r²SCAN is typically 20 to 30% too narrow, by our tests."], "structure": {"cell": {"a": 6.359, "b": 4.358, "c": 6.514, "beta": 114.48}, "sites": [["Na", "2e", 0.1986, 0.25, 0.4129], ["Be", "4f", 0.3449, 0.5007, 0.0588], ["As", "2e", 0.6835, 0.25, 0.2555], ["H", "2e", 0.173, 0.25, 0.0225], ["H", "2e", 0.6959, 0.25, 0.8048]], "relaxed_in": "r²SCAN", "starting_structure": "a calculated one from the Alexandria database"}, "values": {"electron_mass_mₑ": 0.76, "electron_masses_by_direction_mₑ": {"at 10° from c": 0.5, "along b": 0.65, "at 10° from the normal to the bc plane": 2.6}, "electron_density_of_states_mass_mₑ": 1.7, "effective_density_of_conduction_states_at_300_K_per_cm3": 5.4e+19, "conduction_bottom_at": "near k = (0, 0.33, 0)", "distance_to_the_next_conduction_band_eV": 0.48, "hole_mass_mₑ": 1.3, "hole_masses_by_direction_mₑ": {"along b": 0.72, "at 7° from [101]": 1.5, "at 8° from [10−1]": 6.5}, "hole_density_of_states_mass_mₑ": 2.5, "effective_density_of_valence_states_at_300_K_per_cm3": 1e+20, "valence_top_at": "Γ", "distance_to_the_next_valence_band_eV": 0.0}, "ground_state": {"method": "r²SCAN", "program": "dft", "energy_above_hull_meV_per_atom": 0, "magnetic_order": "none"}, "run_times": {"this_property": ["r²SCAN single point with band energies, 2 runs (12 atoms, 60 k-points): 7 s (bands at 1 k-point) and 11 s (bands at 99 k-points) on 4 vCPUs (Intel Xeon).", "r²SCAN single point with band energies, 4 runs (12 atoms, 60 k-points): from 4 s (bands at 286 k-points) to 9 s (bands at 320 k-points) on 16 vCPUs, summing to 29 s.", "BoltzTraP2, band interpolation and Boltzmann transport (12 atoms, 5 bands, 606 irreducible k-points): 7 s on 4 vCPUs (Intel Xeon).", "Together these used 9.4 vCPU-minutes."]}}